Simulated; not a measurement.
{"formula": "MnNb4S8", "space_group": "P6_3/mmc", "property": "relaxed structure and formation energy", "method": {"name": "r²SCAN", "program": "dft", "known_error": "On magnetic metals in our tests, it missed measured formation enthalpies by 0.08 eV per atom and volumes by 2% on average. Its competing phases and elements may have used any of our builds. Put on one zero, their energies agreed within 0.13 meV per atom in nine of ten, but about one magnetic run in fifty ended in another state."}, "notes": ["A learned potential took the relaxation's first steps, and DFT finished it. No distortion of lower symmetry was looked for, except any that an order of spins or orbitals brings, so the crystal may be unstable against one.", "The hull is built from a list of measured and predicted phases of these elements, in the same method. Most of those were relaxed by a learned potential and then loosely by DFT, which in a few left the potential's cell as it was.", "In our tests the cohesive energies of 22 transition metals missed by 0.4 eV per atom on average, and a compound carries its elements' errors in proportion.", "The states at the Fermi level are averaged over about 0.1 eV.", "A label such as Nb1 counts that element's sites, in the structure's order.", "Our list of phases has no other structure of this formula, so none was compared.", "Without a U, r²SCAN can turn an insulating sulfide or selenide with moments into a metal, as r²SCAN did GaV₄S₈ in our tests, though most such metals had no gap in HSE06 either.", "r²SCAN can give a metal moments that are too large, or that the real one lacks, and can choose the wrong order."], "values": {"formation_energy_eV_per_atom": -1.306, "energy_above_hull_meV_per_atom": 0, "cohesive_energy_eV_per_atom": 5.35, "band_gap_eV": 0.0, "states_at_fermi_level_per_eV_per_atom": 0.39, "unenhanced_sommerfeld_coefficient_mJ_per_K2_per_mol_of_atoms": 0.92, "density_g_per_cm3": 4.65, "volume_Å3_per_atom": 18.75, "magnetic_order": "ferromagnetic", "kind_of_order_is_decided_in_this_method": true, "net_moment_μB_per_formula_unit": 3.73, "dimensions_of_bonding": 3, "is_polar": false, "nearest_neighbours_Å": {"Nb–S": 2.45, "Mn–S": 2.51}, "neighbours": {"Mn": "6 S at 2.51 Å and 2 Nb at 3.12 Å [MnS₆ octahedron, angles 85 to 95°]", "Nb1": "6 S at 2.49 Å, 2 Mn at 3.12 Å and 6 Nb at 3.36 Å [NbS₆ trigonal prism]", "Nb2": "6 S (2 at 2.45 and 4 at 2.50 Å) and 6 Nb (2 at 3.23, 2 at 3.36 and 2 at 3.49 Å) [NbS₆ trigonal prism]", "S1": "3 Nb at 2.45 Å", "S2": "3 Nb (1 at 2.49 and 2 at 2.50 Å) and 1 Mn at 2.51 Å"}, "lowest_mixture_of_other_formulas": [{"formula": "MnNb3S6", "space_group": "P6_322", "share_of_atoms": 0.769, "formation_energy_eV_per_atom": -1.321, "structure_is_from": "the Materials Project"}, {"formula": "NbS2", "space_group": "R3m", "share_of_atoms": 0.231, "formation_energy_eV_per_atom": -1.213, "structure_is_from": "the Materials Project"}], "energy_above_that_mixture_meV_per_atom": -10}, "measured": ["Measured at an unlisted temperature: a = 6.656 Å and c = 12.459 Å (Blanc-Soreau et al., Materials Research Bulletin 11, 1061, 1976; COD 1538659). The relaxed volume is 2.0% larger. In the measured cell, the relaxed fractional coordinates put every atom within 0.15 Å of its measured place.", "The measured magnetic order is ferromagnetic, at 2 K, by magnetometry, on a single crystal (Polesya et al., arXiv:2003.11678, 2020).", "The measured net moment is 4.2 μB per formula unit, at 2 K, by magnetometry, on a single crystal (Polesya et al., arXiv:2003.11678, 2020).", "The measured Curie temperature is 104 K, by magnetometry, on a single crystal (Polesya et al., arXiv:2003.11678, 2020).", "The measured direction of the moments is in the basal plane, at 2 K, by magnetometry, on a single crystal (Polesya et al., arXiv:2003.11678, 2020).", "A real order can be non-collinear, or repeat over a longer distance than any of the few arrangements that are calculated.", "A measured moment includes the orbital part, which a calculation without spin–orbit coupling leaves out.", "Measured on Mn0.25NbS2 (alloy, hexagonal, P63/mmc): density 4.65 g/cm³.", "Measured: net moment 0.323 μB/atom (at 2 K, by magnetometry, on a single crystal).", "Measured: saturation moment per atom 0.3231 μB (2H-NbS2 intercalate with 2a x 2a Mn superstructure, single crystal, 2 K, SQUID-VSM magnetometry).", "Measured: volume 18.39 Å³/atom (diffraction)."], "structure": {"cell": {"a": 6.714, "c": 12.489}, "sites": [["Mn", "2a", 0, 0, 0], ["Nb", "2b", 0, 0, 0.25], ["Nb", "6h", 0.5064, 1.0128, 0.25], ["S", "4f", "1/3", "2/3", 0.6224], ["S", "12k", 0.168, 0.336, 0.1262]], "relaxed_in": "r²SCAN", "before_relaxation": {"source": "a measured one from the Crystallography Open Database", "space_group": "P6_3/mmc", "cell": {"a": 6.656, "c": 12.459}, "sites": [["Mn", "2a", 0, 0, 0], ["Nb", "2b", 0, 0, 0.25], ["Nb", "6h", 0.4937, 0.9874, 0.25], ["S", "4f", "1/3", "2/3", 0.622], ["S", "12k", 0.1693, 0.3386, 0.1261]]}}, "notes_on_the_results": {"notes": ["Through its 6 S, Mn shares faces with 2 Nb, and corners with 12 Nb. Through its 6 S, Nb1 shares faces with 2 Mn, and edges with 6 Nb. Through its 6 S, Nb2 shares edges with 6 Nb, and corners with 4 Mn.", "The formation energy is relative to antiferromagnetic δ-Mn (lower in r²SCAN than its usual form), bcc Nb and orthorhombic S₈.", "The relaxed crystal is itself among the listed phases, one from the Materials Project, and the Materials Project or the COD lists a sample in its space group."]}, "run_times": {"relaxation_and_ground_state": ["r²SCAN single point (26 atoms, 32 k-points, spin-polarised): 32 s on 4 vCPUs (AMD EPYC).", "r²SCAN single point, 13 runs (spin-polarised): from 9 s (26 atoms, 75 k-points, light settings) to 95 s (52 atoms, 128 k-points) on 16 vCPUs (AMD EPYC), summing to 8.5 min.", "r²SCAN relaxation, 4 runs (spin-polarised): from 29 s (26 atoms, 108 k-points, 7 steps) to 2.0 min (52 atoms, 72 k-points, 5 steps) on 16 vCPUs (AMD EPYC), summing to 4.2 min.", "r²SCAN single point with band energies (26 atoms, 256 k-points, bands at 64 k-points, spin-polarised): 49 s on 16 vCPUs (AMD EPYC).", "Together these used 3.7 vCPU-hours."]}}